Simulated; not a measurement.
{"series": "Loss of iPr from MMe2(iPr) as a radical, in the gas", "what_changes": "the central atom, M", "about": "These values are gathered from the members' own records, and the series may have further members that aren't given here. A pair of members is compared in the methods that have both. The methods disagree on it if two put it in opposite orders, each by more than any stated margin, and it's otherwise too close to tell if one is within that margin. Signs are counted likewise. A percentage is null where the mean size is within the margin. Agreement between methods doesn't show that they're right.", "quantities": [{"quantity": "the reaction's enthalpy at 298 K, in kJ/mol", "methods_and_checks": ["Single points, in Gaussian bases, on PBE0-D3(BJ) structures, with shared vibrational and spin–orbit terms. CCSD(T) is in a triple-zeta basis, with MP2's correction to quadruple zeta. A member may never have been made. The check that follows covers only the members that are marked as within it. On 36 measured main-group bond enthalpies (nearly all to H, halogens or alkyls, and none of them to Ga or In), ωB97M-V is off by a mean of 10 kJ/mol (3.1%), and passes the marks that were set beforehand."], "members": [{"member": "BMe2(iPr)", "ωB97M-V": 405.8, "PBE0-D3(BJ)": 381.6, "r²SCAN-D4": 361.1, "ωB97M(2)": 407.5, "CCSD(T)": 402.5}, {"member": "AlMe2(iPr)", "ωB97M-V": 309.2, "PBE0-D3(BJ)": 281.0, "r²SCAN-D4": 267.9, "ωB97M(2)": 307.5, "CCSD(T)": 303.2}, {"member": "GaMe2(iPr)", "ωB97M-V": 276.1, "PBE0-D3(BJ)": 262.1, "r²SCAN-D4": 247.9, "ωB97M(2)": 283.9, "CCSD(T)": 285.7}, {"member": "InMe2(iPr)", "ωB97M-V": 225.9, "PBE0-D3(BJ)": 209.7, "r²SCAN-D4": 192.6, "ωB97M(2)": 230.4, "CCSD(T)": 230.1}, {"member": "PMe2(iPr)", "note": "It's within the check.", "ωB97M-V": 290.9, "PBE0-D3(BJ)": 273.0, "r²SCAN-D4": 254.4, "ωB97M(2)": 296.8, "CCSD(T)": 290.4}, {"member": "AsMe2(iPr)", "note": "It's within the check.", "ωB97M-V": 248.8, "PBE0-D3(BJ)": 239.9, "r²SCAN-D4": 223.8, "ωB97M(2)": 261.5, "CCSD(T)": 257.5}, {"member": "SbMe2(iPr)", "note": "It's within the check.", "ωB97M-V": 221.1, "PBE0-D3(BJ)": 213.0, "r²SCAN-D4": 196.8, "ωB97M(2)": 232.2, "CCSD(T)": 229.5}, {"member": "BiMe2(iPr)", "ωB97M-V": 186.7, "PBE0-D3(BJ)": 181.3, "r²SCAN-D4": 166.1, "ωB97M(2)": 197.7, "CCSD(T)": 197.2}], "agreement": {"margin": 4.0, "all methods": {"on_each_member's_sign": {"agree": 8, "disagree": 0}, "on_each_pair's_order": {"agree": 27, "disagree": 1}}, "PBE0-D3(BJ) against ωB97M-V": {"on_each_member's_sign": {"agree": 8, "disagree": 0}, "on_each_pair's_order": {"agree": 27, "disagree": 0, "too_close_to_tell": 1}, "mean_difference": -15.4, "mean_absolute_difference_as_percent_of_the_mean_size": 5.7, "mean_absolute_difference_in_changes_between_members_as_percent_of_their_mean_size": 12.3}, "r²SCAN-D4 against ωB97M-V": {"on_each_member's_sign": {"agree": 8, "disagree": 0}, "on_each_pair's_order": {"agree": 27, "disagree": 1}, "mean_difference": -31.7, "mean_absolute_difference_as_percent_of_the_mean_size": 11.7, "mean_absolute_difference_in_changes_between_members_as_percent_of_their_mean_size": 13.4}, "ωB97M(2) against ωB97M-V": {"on_each_member's_sign": {"agree": 8, "disagree": 0}, "on_each_pair's_order": {"agree": 27, "disagree": 0, "too_close_to_tell": 1}, "mean_difference": 6.62, "mean_absolute_difference_as_percent_of_the_mean_size": 2.6, "mean_absolute_difference_in_changes_between_members_as_percent_of_their_mean_size": 7.7}, "CCSD(T) against ωB97M-V": {"on_each_member's_sign": {"agree": 8, "disagree": 0}, "on_each_pair's_order": {"agree": 27, "disagree": 0, "too_close_to_tell": 1}, "mean_difference": 3.95, "mean_absolute_difference_as_percent_of_the_mean_size": 2.4, "mean_absolute_difference_in_changes_between_members_as_percent_of_their_mean_size": 9.6}}}, {"quantity": "the length of the bond that breaks, in Å", "methods_and_checks": ["Relaxed in PBE0-D3(BJ), in the DFT code. On 33 measured gas-phase bond lengths, PBE0-D3(BJ) is off by a mean of 0.009 Å (0.5%), and passes the marks that were set beforehand."], "members": [{"member": "BMe2(iPr)", "PBE0-D3(BJ)": 1.578}, {"member": "AlMe2(iPr)", "PBE0-D3(BJ)": 1.976}, {"member": "GaMe2(iPr)", "PBE0-D3(BJ)": 1.983}, {"member": "InMe2(iPr)", "PBE0-D3(BJ)": 2.191}, {"member": "PMe2(iPr)", "PBE0-D3(BJ)": 1.859}, {"member": "AsMe2(iPr)", "PBE0-D3(BJ)": 1.983}, {"member": "SbMe2(iPr)", "PBE0-D3(BJ)": 2.18}, {"member": "BiMe2(iPr)", "PBE0-D3(BJ)": 2.274}]}]}